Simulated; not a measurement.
{"formula": "MgBi", "space_group": "C2/m", "property": "plasma frequency and Fermi velocity", "method": {"name": "r²SCAN+rVV10", "program": "The DFT code and BoltzTraP2 26.3.1", "known_error": "In our tests on 28 metals, its plasma frequencies missed the measured ones by 13% in the median and were mostly too high, most of all in the magnets Fe and FeSn, at 1.7 and 2.6 times the measured."}, "notes": ["BoltzTraP2 interpolated the bands from 1024 irreducible k-points. The sums over the Fermi surface are at 300 K, without spin–orbit coupling. The plasma frequency is Drude's, unscreened. All electrons are taken to have one mean free path λ, which isn't calculated. Correlations that make electrons heavier are left out."], "structure": {"cell": {"a": 6.241, "b": 4.199, "c": 4.513, "beta": 114.49}, "sites": [["Mg", "2a", 0, 0, 0], ["Bi", "2d", 0, 0.5, 0.5]], "relaxed_in": "r²SCAN+rVV10", "starting_structure": "a calculated one from the Alexandria database"}, "values": {"plasma_frequency_eV": 6.48, "rms_fermi_velocity_1e5_m_per_s": 12.2, "resistivity_times_mean_free_path_1e-16_ohm_m2": 14.6, "lowest_plasma_frequency_eV": 2.29, "highest_plasma_frequency_eV": 8.57, "resistivity_times_mean_free_path_along_best_axis_1e-16_ohm_m2": 8.3, "resistivity_times_mean_free_path_along_worst_axis_1e-16_ohm_m2": 98.4}, "ground_state": {"method": "r²SCAN+rVV10", "program": "dft", "energy_above_hull_meV_per_atom": 108, "magnetic_order": "none"}, "notes_on_the_results": {"notes": ["The plasma frequency is 8.57 eV along a, 6.87 along b and 2.29 normal to the ab plane, with a root mean square of 6.48. On their own k-mesh, these sums have 0.29 states per eV and atom at the Fermi level.", "The resistivity times λ is 8.30 × 10⁻¹⁶ Ω m² along a, 13.4 along b and 98.4 normal to the ab plane, with a harmonic mean of 14.6.", "The remaining notes are on the crystal's structure and ground state.", "Another structure of this formula, one from Alexandria in space group P2_12_12_1, lies 36 meV per atom below the crystal."]}, "run_times": {"this_property": ["r²SCAN+rVV10 single point with band energies, 3 runs (2 atoms, 896 k-points): from 14 s (bands at 320 k-points) to 19 s (bands at 398 k-points) on 4 vCPUs (Intel Xeon), summing to 50 s.", "BoltzTraP2, band interpolation and Boltzmann transport, 2 runs (2 atoms, 3 bands): 7 s (398 irreducible k-points) and 8 s (1,024 irreducible k-points) on 4 vCPUs (Intel Xeon).", "Together these used 4.3 vCPU-minutes."]}}